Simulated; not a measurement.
{"formula": "KCuZnS2", "space_group": "Cmme", "property": "electric field gradients and quadrupole couplings", "method": {"name": "r²SCAN", "program": "dft", "known_error": "In our tests on 74 crystals, 83 quadrupole couplings of various elements lay typically 10% from the measured ones, and within 25% four times in five, though small ones can be far off."}, "notes": ["The gradients are for atoms at rest. Vzz is the tensor's principal value of largest size. A coupling is the size of eQVzz/h, for the isotope's tabulated quadrupole moment Q (Stone, IAEA, INDC(NDS)-0833, 2021).", "The remaining notes are on the crystal's structure and ground state.", "r²SCAN puts Cu's and Ag's filled d levels too high, so such a compound's gap is typically 0.6 to 1.1 eV too narrow, and can close."], "values": {"sites": {"K": {"Vzz_1e21_V_per_m2": 0.31, "asymmetry": 0.08, "isotope": "39K", "quadrupole_coupling_size_MHz": 0.451, "highest_NQR_line_MHz": 0.226}, "Cu": {"Vzz_1e21_V_per_m2": -11.4, "asymmetry": 0.34, "Vzz_axis": "towards a neighbouring S", "isotope": "63Cu", "quadrupole_coupling_size_MHz": 60.5, "highest_NQR_line_MHz": 30.8}, "Zn": {"Vzz_1e21_V_per_m2": 1.81, "asymmetry": 0.32, "isotope": "67Zn", "quadrupole_coupling_size_MHz": 5.34, "highest_NQR_line_MHz": 1.57}, "S": {"Vzz_1e21_V_per_m2": 2.0, "asymmetry": 0.18, "isotope": "33S", "quadrupole_coupling_size_MHz": 3.36, "highest_NQR_line_MHz": 1.69}}}, "structure": {"cell": {"a": 5.87, "b": 13.201, "c": 5.694}, "sites": [["K", "4g", 0, 0.25, 0.2426], ["Cu", "4c", 0, 0, 0], ["Zn", "4b", 0.25, 0, 0.5], ["S", "8m", 0, 0.1068, 0.7167]], "relaxed_in": "r²SCAN", "starting_structure": "a calculated one from the Alexandria database"}, "ground_state": {"method": "r²SCAN", "program": "dft", "energy_above_hull_meV_per_atom": 29, "magnetic_order": "none"}, "notes_on_the_results": {"notes": ["By Löwdin's projections, Cu's d orbitals hold 9.80 electrons, and dxy + dx²−y² − (dxz + dyz)/2 − dz² is +0.16, with z along the axis of Vzz. These counts move charge from anions to cations, so they compare only between sites with like neighbours, and to about 0.03 electron. A positive imbalance makes Vzz more positive, but uneven p orbitals, which aren't counted, often outweigh it."]}, "run_times": {"this_property": ["r²SCAN single point with electric field gradients (10 atoms, 200 k-points): 7 s on 4 vCPUs (AMD EPYC).", "r²SCAN single point (10 atoms, 200 k-points): 10 s on 4 vCPUs (AMD EPYC).", "Together these used 68 vCPU-seconds."]}}